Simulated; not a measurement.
{"material": "Hf2Cd", "space_group": "I4/mmm (139)", "method": "Plane-wave PAW DFT in our DFT code, on a perfect, fully ordered crystal, which may really be disordered, or stable only at another pressure or temperature. The main method, r²SCAN, relaxed it at 0 K within its space group, and searched its primitive cell for a lower electronic or magnetic state. Its Fermi surface is in r²SCAN, PBEsol, LAK (the meta-GGA of Lebeda, Aschebrock and Kümmel), HSE06 and r²SCAN with spin–orbit coupling, all from that structure and any moments, with no further search. Spin–orbit coupling is left out unless it's named. The interpolated bands were cut into sheets at a row of energies, for a thermal mean at 295 K, and Chambers's formula was summed over the electrons' semiclassical orbits on them, without magnetic breakdown. Except in any section on phonons, the scattering isn't calculated. Every state is assumed to have either the same mean free path λ or the same relaxation time, whose size then cancels from the weak-field Hall coefficient.", "definitions": "The Hall tensor R is that of E = (R B) × J, and is negative for electrons. Its mean is a third of its trace. The Hall density is 1/|eR|, from that mean, and counts the carriers only for a single round pocket. ρλ is the resistivity times an equal path, and its mean is that of the mean conductivity. The Hall mobility is the size of the mean R over the mean resistivity, so in an anisotropic metal it mixes directions. It's left out where the anisotropy is extreme, or puts it above the mobility for every choice of axes. The ballistic conductance is per area of the named plane. x lies along a, y in the plane of a and b, and z at right angles to both.", "tests": "Our tests, as shares of a Hall tensor's largest component (or of 0.5e-10 m³/C, if that is more), for assumed scattering: in the main method, finer meshes and sheets moved about 4,000 metals' tensors at 0 K by a median 0.3%, about one in 100 by over 10%, and the worst by 56%. Our own sum over the triangles stands in for the orbits where the usual sheets failed, where ρλ differs over tenfold between directions, or where the tensors at 0 and 295 K lie very far apart. In PBEsol, VASP with BoltzTraP2 repeated 131 cells of up to 8 atoms within a median 2.5% for equal paths and 5% for equal times, though a tenth were over about 20% off, and the worst 73%. The finer settings moved the mean transverse magnetoresistance at 100 T nm by a median 0.3% of itself and up to 20%, where it's over 0.001%. HSE06's k-mesh is twice as coarse as the others', and neither it nor the phonons' meshes were tested.", "lab_check": "Our Hall coefficients missed their lab check, which was fixed beforehand for equal paths. In 15 nonmagnetic compounds at room temperature, two of them silicides and none an aluminide, the main method's differed from the measured ones by a median 59%, with one sign wrong, and 5 of 14 elements' signs were wrong too. For equal times the compounds' differed by 57%, with no sign wrong. With the phonons' own scattering they differed by 39%, with no sign wrong, in the 14 that gave a value. Most of the measurements are of films or were read off figures, and three doubtful ones were left out. Other studies of three of our worst misses, which we looked for only afterwards, differ from those used by up to tenfold and lie nearer to ours, so these figures may overstate our errors up to twofold.", "series": ["Crystals in I4/mmm with 1 Cd and 2 X in the primitive cell: Hall coefficients", "Crystals in I4/mmm with 2 Hf and 1 X in the primitive cell: Hall coefficients"], "doubts": ["Some of these results are doubtful; see the notes after them."], "with_the_phonons'_scattering": {"method": "The linearised Boltzmann equation was solved at 295 K, at each functional's own 0 K lattice and without spin–orbit coupling, with harmonic phonons and their couplings from density-functional perturbation theory. It leaves out thermal expansion, anharmonicity, defects and all other scattering. The mean free path is ρλ over the resistivity, averaged over three axes.", "by_method": {"r²SCAN": {"Hall_coefficient_1e-10_m3_C": {"field along a": 18.6, "field along c": 2.41, "mean": 13.2}, "resistivity_uohm_cm": {"along a": 33.4, "along c": 42.3, "mean": 35.9}, "mean_free_path_nm": 4.83, "Hall_mobility_cm2_V_s": 37.0, "cell_lengths_A": [3.067, 3.067, 13.776]}, "PBEsol": {"Hall_coefficient_1e-10_m3_C": {"field along a": 15.8, "field along c": 1.71, "mean": 11.1}, "resistivity_uohm_cm": {"along a": 29.9, "along c": 39.5, "mean": 32.5}, "mean_free_path_nm": 4.68, "Hall_mobility_cm2_V_s": 34.0, "cell_lengths_A": [3.042, 3.042, 13.577]}, "RPBE": {"Hall_coefficient_1e-10_m3_C": {"field along a": 20.9, "field along c": 4.2, "mean": 15.4}, "resistivity_uohm_cm": {"along a": 37.5, "along c": 46.6, "mean": 40.1}, "mean_free_path_nm": 4.6, "Hall_mobility_cm2_V_s": 38.0, "cell_lengths_A": [3.121, 3.121, 13.997]}}, "the_resistivity's_lab_check": "This method missed its lab check. At room temperature the main method differed from the measured phonon-limited resistivities of 10 compounds by a factor of 1.6 on average (7 too low). Studies of one compound can differ by 70%. It differed from 16 less certain values, most of which include defects' resistance, by a factor of 1.9 on average (15 too low)."}, "Hall_coefficient_at_295_K_for_assumed_scattering_1e-10_m3_C": {"r²SCAN": {"equal_mean_free_paths": {"field along a": 8.99, "field along c": -2.94, "mean": 5.01}, "equal_relaxation_times": {"field along a": 14.1, "field along c": 0.765, "mean": 9.65}}, "PBEsol": {"equal_mean_free_paths": {"field along a": 8.15, "field along c": -2.61, "mean": 4.56}, "equal_relaxation_times": {"field along a": 12.8, "field along c": 0.586, "mean": 8.75}}, "LAK": {"equal_mean_free_paths": {"field along a": 10.5, "field along c": -3.32, "mean": 5.92}, "equal_relaxation_times": {"field along a": 19.2, "field along c": 2.29, "mean": 13.6}}, "HSE06": {"equal_mean_free_paths": {"field along a": 11.2, "field along c": -3.98, "mean": 6.15}, "equal_relaxation_times": {"field along a": 20.9, "field along c": 2.96, "mean": 14.9}}, "r²SCAN with spin–orbit coupling": {"equal_mean_free_paths": {"field along a": 9.24, "field along c": -3.07, "mean": 5.13}, "equal_relaxation_times": {"field along a": 14.0, "field along c": -0.071, "mean": 9.32}}}, "its_mean_for_equal_paths": {"sign": "All 5 methods with a value have it positive, though they share that assumption.", "range_across_methods_1e-10_m3_C": 1.59, "as_percent_of_their_mean_size": 30.0}, "from_that_mean": {"r²SCAN": {"sign": "as of holes", "Hall_density_1e22_per_cm3": 1.24, "Hall_density_per_atom": 0.269, "Hall_mobility_for_each_nm_of_path_cm2_V_s": 2.91}, "PBEsol": {"sign": "as of holes", "Hall_density_1e22_per_cm3": 1.37, "Hall_density_per_atom": 0.295, "Hall_mobility_for_each_nm_of_path_cm2_V_s": 2.86}, "LAK": {"sign": "as of holes", "Hall_density_1e22_per_cm3": 1.05, "Hall_density_per_atom": 0.228, "Hall_mobility_for_each_nm_of_path_cm2_V_s": 2.98}, "HSE06": {"sign": "as of holes", "Hall_density_1e22_per_cm3": 1.02, "Hall_density_per_atom": 0.219, "Hall_mobility_for_each_nm_of_path_cm2_V_s": 2.97}, "r²SCAN with spin–orbit coupling": {"sign": "as of holes", "Hall_density_1e22_per_cm3": 1.22, "Hall_density_per_atom": 0.262, "Hall_mobility_for_each_nm_of_path_cm2_V_s": 2.92}}, "by_band_in_r²SCAN_for_equal_paths": {"about": "The bands near the Fermi level, upwards in energy, but for those with next to no part. Two that a screw axis sticks together on a face of the zone count as one.", "bands": [{"percent_of_the_conductivity": 49.8, "part_of_the_mean_Hall_coefficient_1e-10_m3_C": 8.99}, {"percent_of_the_conductivity": 50.2, "part_of_the_mean_Hall_coefficient_1e-10_m3_C": -3.98}]}, "magnetoresistance": {"about": "The rise of the resistivity in a field, in % and to no finer than 0.001, for equal paths. It depends only on the field times the path. A mean is over fields and currents along x, y and z. These values have no lab check.", "transverse_mean": {"r²SCAN": {"100 T nm": 1.5, "1000 T nm": 57.0}, "PBEsol": {"100 T nm": 1.4, "1000 T nm": 53.0}, "LAK": {"100 T nm": 1.9, "1000 T nm": 69.0}, "HSE06": {"100 T nm": 2.0, "1000 T nm": 71.0}, "r²SCAN with spin–orbit coupling": {"100 T nm": 1.5, "1000 T nm": 58.0}}, "longitudinal_mean": {"r²SCAN": {"100 T nm": 0.78, "1000 T nm": 15.0}, "PBEsol": {"100 T nm": 0.71, "1000 T nm": 16.0}, "LAK": {"100 T nm": 0.98, "1000 T nm": 16.0}, "HSE06": {"100 T nm": 1.0, "1000 T nm": 17.0}, "r²SCAN with spin–orbit coupling": {"100 T nm": 0.75, "1000 T nm": 14.0}}, "in_r²SCAN_at_100_T_nm": {"field along x": {"current along x": 0.68, "current along y": 1.2, "current along z": 1.7}, "field along y": {"current along x": 1.2, "current along y": 0.68, "current along z": 1.7}, "field along z": {"current along x": 1.5, "current along y": 1.5, "current along z": 0.98}}}, "Fermi_surface": {"r²SCAN": {"rho_lambda_1e-16_ohm_m2": {"along a": 15.5, "along c": 22.2, "mean": 17.2}, "mean_speed_1e5_m_s": 4.83, "ballistic_conductance_1e15_S_m2": {"(001)": 0.345, "(100)": 0.429, "(110)": 0.479, "(101)": 0.429, "(111)": 0.479}}, "PBEsol": {"rho_lambda_1e-16_ohm_m2": {"along a": 14.0, "along c": 21.9, "mean": 16.0}, "mean_speed_1e5_m_s": 4.63, "ballistic_conductance_1e15_S_m2": {"(001)": 0.354, "(100)": 0.475, "(110)": 0.523, "(101)": 0.474, "(111)": 0.522}}, "LAK": {"rho_lambda_1e-16_ohm_m2": {"along a": 18.4, "along c": 23.7, "mean": 19.9}, "mean_speed_1e5_m_s": 4.73, "ballistic_conductance_1e15_S_m2": {"(001)": 0.322, "(100)": 0.364, "(110)": 0.407, "(101)": 0.366, "(111)": 0.407}}, "HSE06": {"rho_lambda_1e-16_ohm_m2": {"along a": 19.1, "along c": 24.9, "mean": 20.7}, "mean_speed_1e5_m_s": 5.25, "ballistic_conductance_1e15_S_m2": {"(001)": 0.304, "(100)": 0.35, "(110)": 0.393, "(101)": 0.352, "(111)": 0.393}}, "r²SCAN with spin–orbit coupling": {"rho_lambda_1e-16_ohm_m2": {"along a": 15.9, "along c": 22.5, "mean": 17.6}, "mean_speed_1e5_m_s": 4.62, "ballistic_conductance_1e15_S_m2": {"(001)": 0.34, "(100)": 0.418, "(110)": 0.468, "(101)": 0.419, "(111)": 0.468}}}, "at_0_K": {"Hall_coefficient_1e-10_m3_C": {"r²SCAN": {"equal_mean_free_paths": {"field along a": 8.98, "field along c": -2.95, "mean": 5.01}, "equal_relaxation_times": {"field along a": 13.9, "field along c": 0.77, "mean": 9.54}}}, "largest_change_of_a_component_with_finer_meshes_and_sheets_in_r²SCAN": {"equal_mean_free_paths": {"1e-10_m3_C": 0.012, "percent_of_the_largest_component": 0.1}, "equal_relaxation_times": {"1e-10_m3_C": 0.032, "percent_of_the_largest_component": 0.2}}}, "copper_calculated_likewise": {"Hall_coefficient_at_295_K_1e-10_m3_C": {"with_the_phonons'_scattering": {"r²SCAN": -0.399, "PBEsol": -0.389, "RPBE": -0.477}, "equal_mean_free_paths": {"r²SCAN": -0.357, "PBEsol": -0.358, "LAK": -0.35, "HSE06": -0.375}, "equal_relaxation_times": {"r²SCAN": -0.452, "PBEsol": -0.453, "LAK": -0.444, "HSE06": -0.472}}, "transverse_magnetoresistance_at_100_T_nm_percent": {"r²SCAN": 0.027, "PBEsol": 0.027, "LAK": 0.027, "HSE06": 0.028}}, "structure_in_r²SCAN": {"conventional_cell": {"lengths_A": [3.0668, 3.0668, 13.7756], "angles_deg": [90.0, 90.0, 90.0]}, "primitive_vectors_A": [[-1.5334, 1.5334, 6.8878], [1.5334, -1.5334, 6.8878], [1.5334, 1.5334, -6.8878]], "fractional_sites": [["Hf", 0.3281, 0.3281, 0.0], ["Hf", 0.6719, 0.6719, 0.0], ["Cd", 0.0, 0.0, 0.0]]}, "notes_on_the_results": {"doubts": ["In HSE06 the program warned of a possible lower state, with a gap or unpaired spins, though true metals can get that warning too. None was searched for.", "For a field along at least one axis, the Hall coefficient's sign depends on the scattering."]}, "run_times": ["r²SCAN relaxation of the crystal, with a search for lower electronic states, in our DFT code (3 atoms): 346 s on 32 vCPUs (AMD EPYC).", "r²SCAN Fermi sheets at 295 K, with their orbits in a magnetic field, in our DFT code (3 atoms): 144 s on 16 vCPUs (Intel Xeon).", "r²SCAN Fermi sheets at 0 K, with their orbits in a magnetic field, in our DFT code, 2 runs (3 atoms): 51 to 186 s each on 16 vCPUs (AMD EPYC, Intel Xeon).", "PBEsol Fermi sheets at 295 K, with their orbits in a magnetic field, in our DFT code (3 atoms): 97 s on 16 vCPUs (Intel Xeon).", "LAK Fermi sheets at 295 K, with their orbits in a magnetic field, in our DFT code (3 atoms): 87 s on 16 vCPUs (AMD EPYC).", "HSE06 Fermi sheets at 295 K, with their orbits in a magnetic field, in our DFT code (3 atoms): 128 s on 16 vCPUs (AMD EPYC).", "r²SCAN with spin–orbit coupling Fermi sheets at 295 K, with their orbits in a magnetic field, in our DFT code (3 atoms): 156 s on 16 vCPUs (Intel Xeon).", "r²SCAN phonons and their Hall coefficient, in our DFT code (3 atoms): 3,105 s on 32 vCPUs (Intel Xeon).", "PBEsol relaxation of the crystal, with a search for lower electronic states, in our DFT code (3 atoms): 406 s on 32 vCPUs (AMD EPYC 9755).", "PBEsol phonons and their Hall coefficient, in our DFT code (3 atoms): 625 s on 32 vCPUs (AMD EPYC).", "RPBE relaxation of the crystal, with a search for lower electronic states, in our DFT code (3 atoms): 904 s on 32 vCPUs (AMD EPYC).", "RPBE phonons and their Hall coefficient, in our DFT code (3 atoms): 3,160 s on 32 vCPUs (Intel Xeon)."]}